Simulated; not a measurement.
{"formula": "Ba2In7Si", "space_group": "P-4m2", "property": "electric field gradients and quadrupole couplings", "method": {"name": "r²SCAN", "program": "dft", "known_error": "In our tests on 74 crystals, 83 quadrupole couplings of various elements lay typically 10% from the measured ones, and within 25% four times in five, though small ones can be far off."}, "notes": ["The gradients are for atoms at rest. Vzz is the tensor's principal value of largest size. A coupling is the size of eQVzz/h, for the isotope's tabulated quadrupole moment Q (Stone, IAEA, INDC(NDS)-0833, 2021). A site's number counts its element's sites in the structure's order.", "Spin–orbit coupling is left out, which can move the gradients at and beside In. In our tests it moved some heavy elements' by next to nothing, and Bi's in Bi₂Se₃ by over half."], "caution": "Some of these results are doubtful; see the notes after them.", "values": {"sites": {"Ba": {"Vzz_1e21_V_per_m2": 1.72, "asymmetry": 0.46, "isotope": "137Ba", "quadrupole_coupling_size_MHz": 9.8, "highest_NQR_line_MHz": 5.08}, "In1": {"Vzz_1e21_V_per_m2": -8.79, "asymmetry": 0.0, "Vzz_axis": "along c", "isotope": "115In", "quadrupole_coupling_size_MHz": 164, "highest_NQR_line_MHz": 27.4}, "In2": {"Vzz_1e21_V_per_m2": -9.54, "asymmetry": 0.0, "Vzz_axis": "along c", "isotope": "115In", "quadrupole_coupling_size_MHz": 178, "highest_NQR_line_MHz": 29.7}, "In3": {"Vzz_1e21_V_per_m2": -9.83, "asymmetry": 0.0, "Vzz_axis": "along c", "isotope": "115In", "quadrupole_coupling_size_MHz": 183, "highest_NQR_line_MHz": 30.6}, "In4": {"Vzz_1e21_V_per_m2": 6.67, "asymmetry": 0.12, "Vzz_axis": "at right angles to c", "isotope": "115In", "quadrupole_coupling_size_MHz": 124, "highest_NQR_line_MHz": 20.7}, "In5": {"Vzz_1e21_V_per_m2": -2.38, "asymmetry": 0.13, "Vzz_axis": "along c (towards a neighbouring In)", "isotope": "115In", "quadrupole_coupling_size_MHz": 44.5, "highest_NQR_line_MHz": 7.41}, "Si": {"Vzz_1e21_V_per_m2": -3.89, "asymmetry": 0.0}}}, "structure": {"cell": {"a": 5.019, "c": 11.667}, "sites": [["Ba", "2g", 0, 0.5, 0.2612], ["In", "1a", 0, 0, 0], ["In", "1b", 0.5, 0.5, 0], ["In", "1c", 0.5, 0.5, 0.5], ["In", "2g", 0, 0.5, 0.62], ["In", "2g", 0, 0.5, 0.8638], ["Si", "1d", 0, 0, 0.5]], "relaxed_in": "r²SCAN", "starting_structure": "a guess, made by putting other elements into a known structure and scaling its cell"}, "ground_state": {"method": "r²SCAN", "program": "dft", "energy_above_hull_meV_per_atom": 64, "magnetic_order": "none"}, "notes_on_the_results": {"notes": ["By Löwdin's projections, In1's p orbital along the axis of Vzz holds 0.74 electrons, and the two across it 0.60 each on average; In2's p orbital along the axis of Vzz holds 0.75 electrons, and the two across it 0.60 each on average; In3's p orbital along the axis of Vzz holds 0.77 electrons, and the two across it 0.62 each on average. These counts move charge from anions to cations, so they compare only between sites with like neighbours, and to about 0.03 electron. In our tests an imbalance of under 0.2 electron followed the gradient poorly.", "At Ba and Si, a coarser mesh of k-points may change the gradient by up to a quarter, or by 0.04 × 10²¹ V/m² where it is small."]}, "run_times": {"this_property": ["r²SCAN single point with electric field gradients, 2 runs (10 atoms): 21 s (648 k-points) and 30 s (1,280 k-points) on 16 vCPUs (AMD EPYC).", "r²SCAN single point (10 atoms, 294 k-points): 38 s on 4 vCPUs (Intel Xeon).", "Together these used 16 vCPU-minutes."]}}